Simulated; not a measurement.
{"formula": "CuCd2GaTe4", "space_group": "I-42m", "property": "Raman spectrum", "method": {"name": "harmonic modes at Γ, from force constants by displacements in r²SCAN+rVV10, and Born charges and Raman tensors by perturbation theory in r²SCAN, with Placzek's formula for a powder's areas at 532 nm and 300 K, off resonance", "program": "The DFT code, with our own scripts for the modes, their symmetries and their areas", "known_error": "In our tests on 40 insulators, half of 110 measured Raman lines were met within 1.4%, and nine in ten within 7%; the line of largest area was the one that is measured strongest in 8 of 10 crystals (whose spectra we took from memory), and no efficiency was set against a measured one."}, "notes": ["Strongest means of largest area. Widths aren't calculated, and a narrow line may stand taller.", "Only a few kinds of bond are examined in naming a mode's motion, so it may also stretch others.", "The values leave out spin–orbit coupling.", "The remaining notes are on the crystal's structure and ground state.", "r²SCAN+rVV10 puts Cu's and Ag's filled d levels too high, so such a compound's gap is typically 0.6 to 1.1 eV too narrow, and can close.", "With spin–orbit coupling a gap in r²SCAN+rVV10 is usually too narrow, so it needn't be nearer the real one than the gap without."], "caution": "Some of these results are doubtful; see the notes after them.", "structure": {"cell": {"a": 6.217, "c": 12.656}, "sites": [["Cu", "2a", 0, 0, 0], ["Cd", "4d", 0, 0.5, 0.25], ["Ga", "2b", 0, 0, 0.5], ["Te", "8i", 0.246, 0.246, 0.1125]], "relaxed_in": "r²SCAN+rVV10", "starting_structure": "a calculated one from the Materials Project"}, "values": {"lines_allowed_by_symmetry": 14, "strongest_line_cm-1": 129, "strongest_line_percent_of_area": 72, "strongest_line_efficiency_1e-9_per_cm_per_sr": 15000, "total_efficiency_1e-9_per_cm_per_sr": 20000, "lines": [{"frequency_cm-1": 43, "symmetry": "E", "area_percent_of_strongest": null, "kinetic_energy_and_motion": "Te 46%, Cd 31%, Cu 16%"}, {"frequency_cm-1": 51, "symmetry": "B1", "area_percent_of_strongest": 1, "kinetic_energy_and_motion": "Cd 64%, Te 36%"}, {"frequency_cm-1": 60, "symmetry": "E", "area_percent_of_strongest": 3, "kinetic_energy_and_motion": "Cd 46%, Te 42%"}, {"frequency_cm-1": 68, "symmetry": "B2", "area_percent_of_strongest": 5, "kinetic_energy_and_motion": "Te 47%, Cu 32%, Ga 21%"}, {"frequency_cm-1": 129, "symmetry": "A1", "area_percent_of_strongest": 100, "kinetic_energy_and_motion": "Te 100%"}, {"frequency_cm-1": 131, "symmetry": "E", "area_percent_of_strongest": "<1", "kinetic_energy_and_motion": "Cu 41%, Cd 40%"}, {"frequency_cm-1": 141, "symmetry": "A1", "area_percent_of_strongest": 1, "kinetic_energy_and_motion": "Te 100%"}, {"frequency_cm-1": 142, "symmetry": "B2", "area_percent_of_strongest": 9, "kinetic_energy_and_motion": "Cd 53%, Cu 25%, Te 19%"}, {"frequency_cm-1": 149, "symmetry": "E", "area_percent_of_strongest": 4, "kinetic_energy_and_motion": "Te 57%, Cd 42%"}, {"frequency_cm-1": 157, "symmetry": "B2", "area_percent_of_strongest": 6, "kinetic_energy_and_motion": "Te 45%, Cu 35%, Cd 20%; stretches Cu–Te"}, {"frequency_cm-1": 160, "symmetry": "E", "area_percent_of_strongest": 8, "kinetic_energy_and_motion": "Te 53%, Cu 32%; stretches Cu–Te"}, {"frequency_cm-1": 174, "symmetry": "B1", "area_percent_of_strongest": "<1", "kinetic_energy_and_motion": "Te 64%, Cd 36%"}, {"frequency_cm-1": 190, "symmetry": "B2", "area_percent_of_strongest": 1, "kinetic_energy_and_motion": "Ga 68%, Te 30%; stretches Ga–Te"}, {"frequency_cm-1": 195, "symmetry": "E", "area_percent_of_strongest": "<1", "kinetic_energy_and_motion": "Ga 71%, Te 29%; stretches Ga–Te"}], "optical_modes_by_where_symmetry_allows_them": {"Raman": "2A1 + 2B1", "Raman and infrared": "4B2 + 6E", "neither Raman nor infrared": "A2"}, "mean_electronic_permittivity": 9.47}, "ground_state": {"method": "r²SCAN+rVV10", "program": "dft", "energy_above_hull_meV_per_atom": 24, "magnetic_order": "none"}, "notes_on_the_results": {"notes": ["Its lines under 50 cm⁻¹ aren't counted among the strongest, in the shares or in the efficiencies. They lie close to the laser's own line, and their areas go nearly as the inverse square of an unsure frequency. As calculated, and in percent of the strongest line above 50 cm⁻¹, the area is 14 at 43 cm⁻¹.", "In the vibration at 129 cm⁻¹, with the largest move of an atom taken as 0.1 Å, the first-order changes of length include +0.09 Å for Cu–Te (2.59 Å long) and −0.08 Å for Ga–Te (2.65 Å long).", "With a least direct gap of only 0.80 eV in r²SCAN+rVV10, the Raman strengths are rough, and in our test a gap of 1.2 eV gave ZnO the wrong strongest line. They grow fast as a gap narrows, so any error in the gap shows in them, and a laser of 2.33 eV that is near the real gap, or above it, gives other strengths, by resonance.", "Polar modes are given at their transverse frequencies, with only the Raman area that is scattered within about 15 cm⁻¹ of those. Their longitudinal and oblique waves scatter at other frequencies, up to 206 cm⁻¹, and are left out of the lines, the total and the shares.", "A separate calculation of its harmonic spectrum, by frozen waves, found no imaginary mode at its own wavevectors."]}, "run_times": {"this_property": ["r²SCAN+rVV10 finite-difference Γ-point phonons with their ground state (8 atoms, 147 k-points): 73 s on 16 vCPUs (AMD EPYC).", "r²SCAN DFPT permittivity and Born charges with their ground state (8 atoms, 147 k-points, further k-points of its own for the field's response): 67 s on 16 vCPUs (AMD EPYC).", "r²SCAN DFPT Raman tensors and χ⁽²⁾ with their ground state (8 atoms, 4×4×4 k-mesh, 10×10×10 k-mesh for the density and further k-points of its own for the field's response): 22 min on 16 vCPUs (AMD EPYC).", "Together these used 6.6 vCPU-hours."]}}